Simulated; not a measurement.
{"formula": "RbCuZrTeSe2", "space_group": "Cmcm", "property": "band gap", "method": {"name": "HSE06, without phonons or spin–orbit coupling, but for the values that name the coupling", "program": "dft", "known_error": "In our tests on nine compounds of Cu with an early transition metal, HSE06 was usually too wide, by 0.3 eV on average, and in two such oxides of Ag it was within 0.25."}, "notes": ["The change that spin–orbit coupling makes to the gap is from HSE06 made self-consistent with it."], "caution": "Some of these results are doubtful; see the notes after them.", "structure": {"cell": {"a": 3.953, "b": 15.818, "c": 10.577}, "sites": [["Rb", "4c", 0, 0.2334, 0.25], ["Cu", "4c", 0, 0.5272, 0.25], ["Zr", "4a", 0, 0, 0], ["Te", "4c", 0, 0.9216, 0.25], ["Se", "8f", 0, 0.3889, 0.5602]], "relaxed_in": "r²SCAN+rVV10", "starting_structure": "a calculated one from the Open Quantum Materials Database"}, "values": {"band_gap_eV": 0.43, "gap_type": "direct", "valence_top_at": "Γ", "conduction_bottom_at": "Γ", "least_direct_gap_eV": 0.43, "band_gap_with_spin_orbit_eV": 0.34, "least_direct_gap_with_spin_orbit_eV": 0.34}, "ground_state": {"method": "r²SCAN+rVV10", "program": "dft", "energy_above_hull_meV_per_atom": 18, "band_gap_eV": 0.06, "band_gap_with_spin_orbit_eV": 0.0, "magnetic_order": "none"}, "notes_on_the_results": {"notes": ["In so narrow a gap the coupling may have inverted the bands, which this calculation doesn't check.", "The remaining notes are on the crystal's structure and ground state.", "Spin–orbit coupling takes the ground state's density of states at the Fermi level from 0.00 to 0.04 per eV per atom."]}, "run_times": {"this_property": ["HSE06 single point with band energies, 6 runs (12 atoms): from 30 s (20 k-points, bands at 5 k-points) to 85 s (81 k-points, bands at 4 k-points) on 16 vCPUs, summing to 5.0 min.", "HSE06 single point, 3 runs (12 atoms): from 35 s (20 k-points) to 74 s (81 k-points) on 16 vCPUs (Intel Xeon), summing to 2.8 min.", "HSE06+SOC single point (12 atoms, 48 k-points): 4.4 min on 32 vCPUs (Intel Xeon).", "HSE06+SOC single point with band energies (12 atoms, 48 k-points, bands at 4 k-points): 11 min on 16 vCPUs (Intel Xeon).", "Together these used 7.3 vCPU-hours."]}}